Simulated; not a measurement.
{"formula": "Cu6TaNbS8", "space_group": "P-4m2", "property": "lattice thermal conductivity", "of": {"temperature_K": 600}, "method": {"name": "the phonons' Boltzmann equation with three-phonon, four-phonon and isotope scattering, and wave-like tunnelling between branches, on forces from r²SCAN", "program": "The DFT code, phono3py 4.13 and FourPhonon 1.3, with our own scripts for the force constants", "known_error": "In our test of r²SCAN near 300 K on 7 crystals with such strongly damped phonons, it was typically a factor of 1.4 from the measured value, and mostly too low."}, "notes": ["Ta and Nb are ordered here on sites with like surroundings, over which a real sample may mix them at random. The conductivity is the ordered model's. Scattering by disorder is left out, so the disordered alloy's may be several times lower, above all where it mixes unlike masses.", "The conductivity is a mean over directions, for the perfect lattice as it is at 0 K, whether or not that survives to this temperature.", "The force constants were fitted to the forces in 86 randomly displaced supercells, with Born charges found by perturbation theory with r²SCAN.", "The strongest bonds set the cubic forces' share, which says little of a loosely held atom.", "The carriers' medians are weighted by the heat that each mode carries, and that of the free path needn't be the product of the other two. These medians follow whichever modes still carry the heat, so more scattering can raise them.", "Branches are counted from the lowest at each wavevector.", "The phonons' mesh has 441 wavevectors, and a listed mode's share of the heat is that of all its equivalent wavevectors together. The modes nearest Γ also stand for the longer waves that the mesh misses, so their shares, and those of the lowest frequencies, depend on the mesh. The four-phonon rates are sampled at random, so the lifetime and share of a mode that is scattered mostly that way can be far off.", "Tunnelling between branches is in the conductivity, and is left out of the shares of the heat and of the medians.", "An element's sites are numbered in the order in which the structure lists them.", "Wavevectors q are in the reciprocal axes of the conventional cell.", "The values leave out spin–orbit coupling.", "The remaining notes are on the crystal's structure and ground state.", "r²SCAN puts Cu's and Ag's filled d levels too high, so such a compound's gap is typically 0.6 to 1.1 eV too narrow, and can close."], "caution": "Some of these results are doubtful; see the notes after them.", "structure": {"cell": {"a": 7.763, "c": 5.489}, "sites": [["Cu", "1a", 0, 0, 0], ["Cu", "1b", 0.5, 0.5, 0], ["Cu", "4i", 0.2495, 0.2495, 0.5], ["Ta", "1c", 0.5, 0.5, 0.5], ["Nb", "1d", 0, 0, 0.5], ["S", "4j", 0.243, 0, 0.2569], ["S", "4k", 0.2574, 0.5, 0.2575]], "relaxed_in": "r²SCAN", "starting_structure": "a calculated one from the Materials Project"}, "values": {"conductivity_W_per_m_K": 1.9, "conductivity_by_axis_W_per_m_K": {"a": 1.8, "b": 1.8, "c": 1.9}, "isotopically_pure_conductivity_W_per_m_K": 1.9, "conductivity_in_100_nm_grains_W_per_m_K": 1.4, "conductivity_by_axis_within_one_100_nm_grain_W_per_m_K": {"a": 1.3, "b": 1.3, "c": 1.4}, "frequency_below_which_heat_is_carried_in_100_nm_grains_cm-1": {"50%": 46, "90%": 75}, "percent_of_heat_by_the_lowest_three_branches_in_100_nm_grains": 71, "lattice_thermal_diffusivity_mm2_per_s": 0.95, "isochoric_heat_capacity_MJ_per_m3_K": 1.95, "heat_carriers": {"median_free_path_nm": 23, "median_speed_km_per_s": 2.1, "median_lifetime_ps": 8.8, "percent_of_heat_capacity_that_carries_half_the_heat": 0.62}, "frequency_below_which_heat_is_carried_cm-1": {"50%": 38, "90%": 68}, "percent_of_heat_by_frequency_cm-1": {"0 to 20": 17, "20 to 30": 15, "30 to 40": 20, "40 to 50": 15, "50 to 60": 17, "60 to 70": 6, "70 to 80": 3, "80 to 90": 2, "over 90": 4}, "percent_of_heat_by_branch": {"1": 28, "2": 29, "3": 21, "4": 8, "5": 5, "6": 2, "7 to 48": 7}, "modes_that_carry_the_most_heat": [{"branch": 1, "at": "q = (1/7, 0, 0)", "equivalent_wavevectors": 4, "frequency_cm-1": 13, "speed_km_per_s": 2.1, "lifetime_ps": 110, "percent_of_heat": 5.5}, {"branch": 3, "at": "q = (1/7, 0, 0)", "equivalent_wavevectors": 4, "frequency_cm-1": 25, "speed_km_per_s": 3.9, "lifetime_ps": 27, "percent_of_heat": 4.8}, {"branch": 2, "at": "q = (1/7, 0, 0)", "equivalent_wavevectors": 4, "frequency_cm-1": 18, "speed_km_per_s": 2.9, "lifetime_ps": 47, "percent_of_heat": 4.8}, {"branch": 3, "at": "q = (1/7, 0, 1/9)", "equivalent_wavevectors": 8, "frequency_cm-1": 36, "speed_km_per_s": 3.8, "lifetime_ps": 13, "percent_of_heat": 3.9}, {"branch": 2, "at": "q = (1/7, 0, 1/9)", "equivalent_wavevectors": 8, "frequency_cm-1": 25, "speed_km_per_s": 2.7, "lifetime_ps": 25, "percent_of_heat": 3.8}, {"branch": 1, "at": "q = (1/7, 0, 1/9)", "equivalent_wavevectors": 8, "frequency_cm-1": 23, "speed_km_per_s": 2.6, "lifetime_ps": 26, "percent_of_heat": 3.7}, {"branch": 3, "at": "q = (0, 0, 1/9)", "equivalent_wavevectors": 2, "frequency_cm-1": 31, "speed_km_per_s": 4.3, "lifetime_ps": 18, "percent_of_heat": 2.2}, {"branch": 1, "at": "q = (0, 0, 1/9)", "equivalent_wavevectors": 2, "frequency_cm-1": 14, "speed_km_per_s": 2.0, "lifetime_ps": 78, "percent_of_heat": 2.1}], "heat_capacity_weighted_anharmonic_linewidth_percent_of_frequency": 5.7, "that_linewidth_without_four_phonon_scattering_percent": 3.5, "cubic_forces_at_classical_thermal_displacements_percent_of_harmonic": 26, "four_phonon_percent_of_heat_carrying_phonons_scattering": 18, "tunnelling_percent_of_conductivity": 8}, "ground_state": {"method": "r²SCAN", "program": "dft", "energy_above_hull_meV_per_atom": 0, "magnetic_order": "none"}, "notes_on_the_results": {"notes": ["The conductivity would be 22% higher without four-phonon scattering, and unchanged in the relaxation-time approximation.", "Our own correction for the longest sound waves, which phono3py's mesh samples poorly, gives 15% of the conductivity.", "The grains' walls are taken to scatter every phonon. The conductivity in grains includes 0.15 W/(m K) of tunnelling, which was calculated again with the walls' scattering added to the modes' widths. The values by axis within one grain include tunnelling.", "Tunnelling isn't calculated again for the mean values without four-phonon scattering and with one isotope of each element, but is held at 0.15 W/(m K).", "By the fitted force constants, the lowest optical mode at Γ is 44 cm⁻¹, moving the atoms mostly perpendicular to c, with 75% of its kinetic energy on Cu (75% on Cu3) and 25% on S (13% on S1 and 13% on S2); and the lowest mode of the waves that double the cell, at X, is 41 cm⁻¹, moving the atoms mostly along c, with 40% of its kinetic energy on Cu (26% on Cu3 and 13% on Cu2), 37% on Ta and 23% on S (21% on S2). A mode can be low because its atoms are heavy, so these shares needn't show which atom is held most loosely.", "At 600 K its phonons are strongly damped. Heat then also shifts their frequencies, which is left out, and can change the value by a third or more.", "A separate calculation of its harmonic spectrum, by frozen waves, found no imaginary mode at its own wavevectors."]}, "run_times": {"this_property": ["Drawing of randomly displaced supercells: 2 s on 4 vCPUs (Intel Xeon).", "r²SCAN single point, 90 runs: from 7 s (48 atoms, 6 k-points) to 41 s (80 atoms, 12 k-points) on 16 vCPUs (AMD EPYC), summing to 32 min.", "r²SCAN DFPT permittivity and Born charges with their ground state (16 atoms, 48 k-points, further k-points of its own for the field's response): 23 s on 16 vCPUs (AMD EPYC).", "phono3py and FourPhonon, phonon Boltzmann transport with three-phonon scattering and randomly sampled four-phonon processes, after a fit of force constants to given forces (16 atoms, 441 three-phonon q-points): 3.0 min on 16 vCPUs (AMD EPYC).", "Together these used 9.4 vCPU-hours."]}}